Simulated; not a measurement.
{"formula": "CsBr", "space_group": "Pm-3m", "property": "the elastic constants, and the bulk, shear and Young's moduli, in HSE06", "method": {"name": "small strains in HSE06, starting from the crystal as relaxed in HSE06", "program": "dft", "run_in": "HSE06", "as_run": ["The DFT code strained the relaxed crystal in HSE06. Its stresses are corrected for a coarse k-mesh by runs of r²SCAN."], "in_general": "The crystal is relaxed in HSE06, with D3 dispersion if its ground state is in HSE06+D3 or has layers, chains or molecules, and strained slightly along each independent direction, in its magnetic order. Each cell's atoms are relaxed on a coarse k-mesh, and r²SCAN's change of stress on a fine one corrects for that, except in magnetic, correlated or nearly gapless insulators. The moduli are Hill's means at 0 K. The DFT code relaxes the crystal and each strained cell's atoms, and gives the stresses. Our own scripts combine them and fit the constants."}, "notes": ["The DFT code strained the relaxed crystal in HSE06. Its stresses are corrected for a coarse k-mesh by runs of r²SCAN."], "structure": {"cell": {"a": 4.357}, "sites": [["Cs", "1a", 0, 0, 0], ["Br", "1b", 0.5, 0.5, 0.5]], "relaxed_in": "HSE06", "starting_structure": "a measured one from the Crystallography Open Database"}, "values": {"bulk_modulus_in_HSE06_in_GPa": 13, "shear_modulus_in_HSE06_in_GPa": 7, "Young's_modulus_in_HSE06_in_GPa": 19}, "notes_on_the_results": {"notes": ["Elastic constants in GPa (atoms relaxed under strains of about 1%): C₁₁ = 28.4, C₁₂ = 5.7, C₄₄ = 5.5.", "A polycrystal, by Hill's mean: bulk modulus 13.3 GPa, shear modulus 7.4 GPa, Young's modulus 18.8 GPa, Poisson's ratio 0.26.", "Held at the hybrid's lattice and not its own, and with its atoms relaxed, r²SCAN gives a bulk modulus of 13.7 GPa and a shear modulus of 8.3 GPa."]}, "run_times": {"this_calculation": ["r²SCAN relaxation in a fixed cell for the elastic constants, 3 runs (2 atoms, 256 k-points, 1 step): 2 to 3 s each on 4 vCPUs (Intel Xeon), summing to 8 s.", "HSE06 relaxation in a fixed cell for the elastic constants, 2 runs (2 atoms, 32 k-points, 1 step): 16 to 17 s each on 16 vCPUs (Intel Xeon).", "r²SCAN single point for the elastic constants, 4 runs (2 atoms): from 1 s (32 k-points) to 3 s (256 k-points) on 4 vCPUs (Intel Xeon), summing to 7 s.", "Together these used 9.8 vCPU-minutes."]}}